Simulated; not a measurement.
{"formula": "HoFeO3", "space_group": "Pnma", "property": "the electronic and static permittivities, Born charges and optical vibrations at Γ", "method": {"name": "the dielectric response, starting from the crystal as relaxed in r²SCAN+rVV10", "program": "our DFT code", "run_in": "r²SCAN+rVV10, with HSE06's ε∞", "as_run": ["Our DFT code calculated the vibrations at Γ and the Born charges in r²SCAN+rVV10, from the forces and the Berry phases with atoms moved, for the relaxed crystal, in its magnetic order. Perturbation theory here doesn't take that functional with spin, so the electronic permittivity is HSE06's, on the same structure. In our tests HSE06's electronic permittivity was 5% below the measured one in MnO, and 7 to 25% below PBEsol+U's in four oxides."], "by_quantity": ["birefringence: HSE06, on the structure from r²SCAN+rVV10, of the electrons alone, at long wavelengths; in size", "electronic permittivity: HSE06, on the structure from r²SCAN+rVV10", "refractive index: HSE06, on the structure from r²SCAN+rVV10, of the electrons alone, at long wavelengths"], "in_general": "Perturbation theory gives the electronic permittivity and, except in most magnets, the Born charges. Where it can't take the ground state's functional, another stands in. Harmonic vibrations give the ions' part. Against measurements, r²SCAN's electronic permittivity was typically 5% off (HSE06's 2%), at worst 31% high or 66% low, and the top frequency 3%. Across 120 crystals, r²SCAN's static permittivity was typically 4% off below 20, and 21% above. Our DFT code gives the electrons' response and force constants. A repeat uses VASP. Our own scripts take slopes where runs give only forces or Berry phases, impose symmetry and sum rules, find the modes, and apply Gonze and Lee's formulas.", "caveats": ["Our PAW files hold the 4f electrons of Ho in the core, as those of a trivalent ion, so its 4f moments and levels are left out unless a method treats that shell by name."]}, "notes": ["Our DFT code calculated the vibrations at Γ and the Born charges in r²SCAN+rVV10, from the forces and the Berry phases with atoms moved, for the relaxed crystal, in its magnetic order. Perturbation theory here doesn't take that functional with spin, so the electronic permittivity is HSE06's, on the same structure. In our tests HSE06's electronic permittivity was 5% below the measured one in MnO, and 7 to 25% below PBEsol+U's in four oxides."], "structure": {"cell": {"a": 5.577, "b": 7.54, "c": 5.214}, "sites": [["Ho", "4c", 0.0727, 0.25, 0.4794], ["Fe", "4a", 0, 0, 0], ["O", "4c", 0.4594, 0.25, 0.6149], ["O", "8d", 0.194, 0.5585, 0.6904]], "relaxed_in": "r²SCAN+rVV10", "starting_structure": "a measured one from the Crystallography Open Database"}, "values": {"electronic_permittivity": "4.97 (in HSE06, on the structure from r²SCAN+rVV10)", "static_permittivity": 26.8, "refractive_index": "2.23 (in HSE06, on the structure from r²SCAN+rVV10)", "birefringence": "0.055 (in HSE06, on the structure from r²SCAN+rVV10)", "lowest_optical_vibration_at_Γ_in_cm⁻¹": "78 (in r²SCAN+rVV10)", "highest_vibration_at_Γ_without_the_longitudinal_shift_in_cm⁻¹": "638 (in r²SCAN+rVV10)", "highest_vibration_at_Γ_with_the_longitudinal_shift_in_cm⁻¹": 695}, "notes_on_the_results": {"notes": ["Electronic permittivity ε∞, with the ions held: 5.10 along a, 4.86 along b and 4.96 along c, with a mean of 4.97. Well below the gap and above the vibrations, the mean gives a refractive index of 2.230, and the birefringence is 0.055.", "Born charges in e, as means over directions: Ho +3.84, Fe +4.31, O1 −2.73 (principal values −3.39, −2.81 and −1.98), O2 −2.71 (principal values −3.55, −2.40 and −2.18).", "Static permittivity, with the ions free and the cell held: 25.8 along a, 27.6 along b and 26.9 along c, with a mean of 26.8. Of the 21.8 that the ions add to the mean, 3.60 comes from the vibration at 242 cm⁻¹ (kinetic energy 64% Fe and 34% O), 3.23 from that at 238 cm⁻¹ (58% O and 37% Fe) and 3.02 from that at 315 cm⁻¹ (54% Fe and 45% O). The lowest vibration that adds 0.1 or more is at 157 cm⁻¹ (58% Fe, 25% Ho and 17% O), and adds 0.82. The polar vibrations' mean frequency, weighted by what each adds and taken over inverse squares, is 232 cm⁻¹.", "Optical vibrations at Γ, without the longitudinal shift, run from 78 to 638 cm⁻¹, and number 57. The lowest one's kinetic energy is 80% Ho and 12% O, and the highest one's 100% O. With the field that a long polar wave brings, the highest frequency in any direction is 695 cm⁻¹, and that vibration's kinetic energy is 81% O and 15% Fe.", "For comparison, the crystal was relaxed again and calculated wholly in PBEsol, with a U of 3.5 eV on Fe, without dispersion forces. Its volume there is 0.6% larger. That gives a mean electronic permittivity of 6.40 and a static one of 26.7, with the lowest vibration at 73 cm⁻¹."]}, "run_times": {"this_calculation": ["Our DFT code, r²SCAN+rVV10 finite-difference Γ-point phonons with their ground state (20 atoms, 72 k-points, spin-polarised): 16 min on 16 vCPUs (AMD EPYC).", "Our DFT code, r²SCAN+rVV10 single point with Berry-phase polarisation, 18 runs (20 atoms, 144 k-points, spin-polarised): 76 s to 4.3 min each on 16 vCPUs, summing to 41 min.", "Our DFT code, HSE06 single point (20 atoms, 24 k-points, spin-polarised): 2.5 min on 16 vCPUs (Intel Xeon).", "Our DFT code, HSE06 DFPT permittivity and Born charges with their ground state (20 atoms, 24 k-points, spin-polarised): 8.7 min on 32 vCPUs (Intel Xeon).", "Our DFT code, PBEsol+U single point (20 atoms, 54 k-points, spin-polarised): 41 s on 4 vCPUs (Intel Xeon).", "Our DFT code, PBEsol+U single point (20 atoms, 200 k-points, spin-polarised): 18 s on 16 vCPUs (AMD EPYC).", "Our DFT code, PBEsol+U relaxation (20 atoms, 54 k-points, spin-polarised, 7 steps): 45 s on 16 vCPUs (Intel Xeon).", "Our DFT code, PBEsol+U single point with band energies, 2 runs (20 atoms, 200 k-points, spin-polarised): 18 s (bands at 5 k-points) and 23 s (bands at 101 k-points) on 16 vCPUs (AMD EPYC).", "Our DFT code, PBEsol+U DFPT Γ-point phonons, permittivity and Born charges with their ground state (20 atoms, 72 k-points, 288-point k-mesh for the field's response in a reduced basis, spin-polarised): 31 min on 16 vCPUs (Intel Xeon).", "Together these used 30 vCPU-hours."]}}